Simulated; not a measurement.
{"formula": "CoPt8", "space_group": "I4/mmm", "property": "surface energy and work function", "of": {"face": "(1 1 0)", "termination": "3 Pt, with CoPt2 at 1.92 Å beneath it as cut"}, "method": {"name": "r²SCAN on a slab", "program": "dft", "known_error": "In our r²SCAN tests on four faces of Fe and Ni, work functions were 0.25 to 1.0 eV too low, and Fe's mean surface energy matched measurement; other magnets' are untested."}, "notes": ["The slab was started in the crystal's magnetic order, and no other was tried at the face.", "The surface stress is rough: in our test on one face of a metal, it went from 0.8 to 1.9 N/m with the mesh and the thickness.", "The moments are sizes, for each element's outermost atoms, however deep those lie. Each is within a sphere whose radius is about 0.4 of its atom's shortest bond, so a change in that bond at the face changes the value by that alone.", "The cut breaks 52.4 Pt–Pt (2.80 to 2.84 Å) bonds per nm², for the two new faces together.", "The slab is bare and stoichiometric. A learned potential (PET-OMat) chose its cut and starting positions, from which r²SCAN relaxed it. A reconstruction may have been missed, and no other thickness was tried.", "The values leave out spin–orbit coupling.", "The remaining notes are on the crystal's structure and ground state.", "r²SCAN can give a metal moments that are too large, or that the real one lacks, and can choose the wrong order."], "structure": {"cell": {"a": 8.303, "c": 3.902}, "sites": [["Co", "2a", 0, 0, 0], ["Pt", "8h", 0.3375, 0.3375, 0], ["Pt", "8i", 0.3289, 0, 0]], "relaxed_in": "r²SCAN", "starting_structure": "a calculated one from the Open Quantum Materials Database", "slab": {"atoms": 18, "thickness_A": 11.7, "surface_cell": {"a": 3.9, "b": 6.19, "gamma": 71.6}}}, "values": {"surface_energy_J_per_m2": 1.99, "work_function_eV": 5.62, "tensile_surface_stress_averaged_over_directions_N_per_m": 3.1, "outer_atoms_move_out_from_slab_middle_A": {"Pt": -0.05}, "moment_within_spheres_of_topmost_atoms_μB": {"Co": 2.35}, "their_moment_within_spheres_in_the_crystal_μB": {"Co": 2.35}}, "ground_state": {"method": "r²SCAN", "program": "dft", "energy_above_hull_meV_per_atom": 0, "magnetic_order": "ferromagnetic"}, "run_times": {"this_property": ["The learned potential PET-OMat, first guess at the structure, which DFT may not use (9 atoms): 7 s on 4 vCPUs (AMD EPYC).", "The learned potential PET-OMat, screening and relaxations of candidate slabs, 3 runs (at most 96 atoms): from 43 s (1 face) to 3.8 min (12 faces) on 16 vCPUs (AMD EPYC), summing to 5.3 min.", "r²SCAN relaxation in a fixed cell, 3 runs (spin-polarised, cell with vacuum): from 73 s (18 atoms, 60 k-points, 4 steps) to 1.8 min (45 atoms, 25 k-points, 4 steps) on 16 vCPUs (AMD EPYC), summing to 4.4 min.", "r²SCAN single point, 6 runs (spin-polarised): from 59 s (9 atoms, 1,421 k-points) to 3.3 min (45 atoms, 49 k-points, cell with vacuum) on 16 vCPUs, summing to 11 min.", "Together these used 5.5 vCPU-hours.", "These runs were for 3 cuts of its faces together."]}}